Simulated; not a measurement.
{"formula": "Mg2HfO4", "space_group": "C2/m", "property": "point defect", "of": {"defect": "O vacancy", "site": ["O", "4i", 0.1628, 0, 0.3217]}, "method": {"name": "r²SCAN supercell at one k-point, searched from several starting structures in PBEsol, corrected for its size, and set against HSE06's band edges", "program": "VASP 6.6.1, with our DFT code for the band edges and the permittivity, and pydefect 0.10.1 for the correction", "known_error": "Seven anion vacancies' levels were 0.6 eV from measured ones on average; formation energies were 0.5 eV off for Schottky and Frenkel pairs, nearly all in halides, and a like calculation of neutral oxygen vacancies was 0.8 eV off."}, "notes": ["The remaining notes are on the crystal's structure and ground state.", "The gap in r²SCAN is typically 20 to 30% too narrow, by our tests."], "caution": "Some of these results are doubtful; see the notes after them.", "values": {"host_band_gap_eV": 5.49, "stable_charges": [2, 1, 0], "further_charges_may_be_stable": true, "transition_levels": [{"charges": "+2/+1", "above_valence_band_eV": 3.09, "below_conduction_band_eV": 2.4}, {"charges": "+1/0", "above_valence_band_eV": 3.95, "below_conduction_band_eV": 1.54}], "formation_energy_with_fermi_level_at_valence_band_top_eV": {"+2": -5.78, "+1": -2.7, "0": 1.25}, "formation_energy_with_fermi_level_in_mid_gap_eV": -0.3, "growth_for_these_energies": {"favours_the_defect": "most", "chemical_potentials_from_elements_at_0_K_eV": {"O": -5.67}, "in_equilibrium_with": ["the phases into which the crystal would decompose, in its place", "solid HfO₂ from the Materials Project", "solid Hf₆O (structure by analogy)"]}, "opposite_growth": {"chemical_potentials_from_elements_at_0_K_eV": {"O": -1.1}, "in_equilibrium_with": ["the phases into which the crystal would decompose, in its place", "O₂ gas at 1000 K and 1 bar"], "adds_to_formation_energy_eV": 4.57}, "unpaired_electrons": {"+2": 0, "+1": 1, "0": 0}, "capture_of_a_carrier": {"charge_before": 1, "captures": "hole", "zero_phonon_line_eV": 3.09, "relaxation_energy_eV": 1.37, "mean_phonon_energy_meV": 54, "huang_rhys_factor": 25.5, "classical_barrier_to_nonradiative_capture_eV": 0.54, "emission_peak_if_radiative_eV": 1.72, "emission_width_at_300_K_eV": 0.72}}, "structure": {"cell": {"a": 10.979, "b": 3.302, "c": 5.133, "beta": 106.39}, "sites": [["Mg", "4i", 0.3538, 0, 0.4777], ["Hf", "2a", 0, 0, 0], ["O", "4i", 0.1628, 0, 0.3217], ["O", "4i", 0.4478, 0, 0.2057]], "relaxed_in": "r²SCAN", "starting_structure": "a calculated one from the Alexandria database"}, "ground_state": {"method": "r²SCAN", "program": "our DFT code", "energy_above_hull_meV_per_atom": 90, "magnetic_order": "none"}, "notes_on_the_results": {"notes": ["Charges from +2 to 0 were calculated, in a supercell of 63 atoms whose images lie 9.8 Å apart. There, at one mean-value k-point, away from Γ, VASP relaxed seven defect structures with PBEsol, and then, with r²SCAN, the best at each charge that the defect held. A relaxation stops, often at its first step in the second functional, once it is predicted to gain under 4 meV more in the first or 8 meV in the second, and that gain is counted. One that runs out of steps may have up to 50 meV left. The size correction (after Kumagai and Oba) uses a static permittivity of 5.6 to 19.1 by axis. Of two sites it is on the one that is lowest at a charge of +2, by 0.15 eV in PBEsol. Its other charges were started only there, and on another site its levels may differ.", "Aligned by the mean electrostatic potential, HSE06's valence-band top lies 0.76 eV below r²SCAN's, and its conduction-band bottom 0.26 eV above r²SCAN's, whose gap is 4.46 eV with the supercell's settings. These values leave out spin–orbit coupling, which hardly changes the ground state's gap. Unless it is said below, a deep level stays put while those edges move, so its depth changes by that edge's shift.", "At a charge of +2, its 3 nearest Mg (at first 1.98 to 2.02 Å away) move about 0.25 Å outwards, and its nearest Hf (at first 2.06 Å away) moves about 0.2 Å outwards. At a charge of +1, with one unpaired electron, its 3 nearest Mg (at first 1.98 to 2.02 Å away) move about 0.1 Å outwards, and its nearest Hf (at first 2.06 Å away) moves about 0.15 Å outwards. At a charge of 0, its 3 nearest Mg (at first 1.98 to 2.02 Å away) move about 0.05 Å inwards, and its nearest Hf (at first 2.06 Å away) moves about 0.1 Å outwards.", "These energies put the crystal 90 meV per atom above its competing phases of other formulas, so it is taken as level with them, which narrows the chemical potentials' range or fixes them.", "At a charge of +1 the defect can capture a hole from the valence-band top, which frees 3.09 eV. The atoms then move, by 2.6 amu^½ Å in mass-weighted distance, and give 1.37 eV to phonons, so the emission peaks at 1.72 eV. Of that relaxation, 0.46 eV is the correction for the cell's size, mostly for the ions' polarisation beyond it. The motion and its forces are only those within the cell. By the forces that set off that motion, the phonons' mean energy is 54 meV, and so the Huang–Rhys factor is 26. That makes the band 0.64 eV wide at half its height in the cold, and 0.72 eV at 300 K. The two states' parabolas cross 0.54 eV up, which is the classical barrier to capture without light. Any error in HSE06's gap passes into these energies. Stiff modes rule the phonons' mean energy, so the Huang–Rhys factor is a lower bound. The hole is taken from its band's edge, though by this method it first traps itself in this crystal, by 0.77 eV, which would lower the zero-phonon line by as much. In our tests in GaN, this method's emission peaks were 0.15 to 0.9 eV too low.", "No run was made at a negative charge, since the search stops where PBEsol shows no level of the defect's own for more electrons, so such a state isn't ruled out.", "O₂ is taken as no richer than at 1000 K and 1 bar, and all else is at 0 K. With the Fermi level less than 2.89 eV above the valence-band top its energy is below zero, so it would form until it had pushed the Fermi level back. No growth is in equilibrium with so unstable a crystal. Its own atoms' chemical potentials are on average 0.09 eV higher than those that are used, and one element's may be many times that, which would shift the formation energies, but not the levels.", "HSE06 often makes so wide a gap too narrow, by a few tenths of an eV or, in the widest, by over 2 eV, so levels may lie further from one edge or both than is given, and one just inside the true gap may be missed. The edges' error also passes into the formation energies of charged states, and of those with a shallow or localised carrier."]}, "run_times": {"this_property": ["Our DFT code, r²SCAN single point (7 atoms, 120 k-points): 6 s on 4 vCPUs (AMD EPYC).", "Our DFT code, HSE06 single point with band energies (7 atoms, 72 k-points, bands at 1 k-point): 24 s on 16 vCPUs (AMD EPYC).", "Our DFT code, r²SCAN single point with band energies (7 atoms, 225 k-points, bands at 4 k-points): 8 s on 4 vCPUs (AMD EPYC).", "Our DFT code, r²SCAN DFPT Γ-point phonons, permittivity and Born charges with their ground state (7 atoms, 120 k-points, further k-points of its own for the field's response): 14 s on 16 vCPUs (AMD EPYC).", "pydefect, finite-size charge corrections, 9 runs: 2 to 3 s each on 4 vCPUs (AMD EPYC), summing to 24 s.", "Its runs, timed or not, include those on the perfect crystal, and any on an element, but not those behind its hull of competing phases."]}}